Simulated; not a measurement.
{"material": "amorphous Hf₅₀La₅₀ oxide", "family": "optical oxide films and glasses", "design": {"base": "Hf", "second": "La", "second_percent": 50, "third": null, "third_percent": 0, "fourth": null, "fourth_percent": 0}, "nominal_atomic_percent": {"Hf": 18.18, "La": 18.18, "O": 63.64}, "method": "One cell of this glass, which learned potentials quenched from the melt and DFT then relaxed. One cell's values scatter about the glass's. Springs kept the hot anions from pairing. So fast a quench leaves more disorder than a real glass has, and the composition may really crystallise or unmix. VASP then calculated the cells in r²SCAN+rVV10 at one k-point, without spin. A cell counts as relaxed if no force is over 0.15 eV/Å. A learned potential proposes how the ions follow a strain or a field, and directions in which it slides are pinned. That can leave one cell's modulus a fifth too high. The moduli are Voigt's averages, an upper bound. Neighbours are counted within 1.32 times the cation's usual distance to its three nearest anions, and their means are over the cations. The mean bond length averages each kind of bond's median. The formation energy is from the elements' crystals and molecules, whose runs had their own cutoff and k-meshes, with no correction. The electrons' responses are plain r²SCAN's. The spectrum is of independent electrons on a finer mesh, with the empty bands raised by HSE06's shift. Tauc's line is fitted where α is 30,000 to 200,000 per cm, and no gap is given where it ends well below the cells' lowest transitions. The index is at 633 nm, from ε∞ in a finite field, with that spectrum's dispersion.", "check_against_measurements": {"summary": "Against measurements on dense films and bulk glasses of oxides and oxynitrides, this method's mean error, and its root-mean-square error in a change, were: density 1% low and 5% (45 cases); Young's modulus 18% low and 21% (29 cases); index 1% high and 3% (34 cases); dielectric constant κ 3% low and 37% (76 cases); Tauc gap 13% low and 23% (31 cases, and 1 with no value). Over amorphous materials of all sorts, they were 1% high and 2% for 50 bond lengths, and 1% high and 13% for 53 coordination numbers. No formation energy or thermal conductivity was compared.", "properties": {"density": {"bar": "met", "least_change_taken_as_resolved": "12%"}, "Young's modulus": {"bar": "missed, with an error in a change of 21% (23% among films), against a bar of 11% and 64% for predicting no change", "least_change_taken_as_resolved": "26%"}, "refractive index": {"bar": "missed, with an error in a change of 4.1% among films, against a bar of 3.5% and 19% for predicting no change", "least_change_taken_as_resolved": "7%"}, "dielectric constant κ": {"bar": "missed, with an error in a change of 37% (45% among films), against a bar of 15% and 90% for predicting no change", "least_change_taken_as_resolved": "57%"}, "Tauc gap": {"bar": "missed, with an error in a change of 23%, against a bar of 9% and 39% for predicting no change", "least_change_taken_as_resolved": "26%"}, "mean bond length": {"bar": "missed, with an error in a change of 2.7% among films, against a bar of 2% and 22% for predicting no change", "least_change_taken_as_resolved": "4%"}, "mean coordination number": {"bar": "missed, with an error in a change of 13% (15% among films), against a bar of 10% and 69% for predicting no change", "least_change_taken_as_resolved": "17%"}}}, "known_limit": "In the comparison with measurements, five of nine films with much La or Zr had a calculated κ of 1.6 to 1.8 times the measured one, though two of LaLuO₃ had a third too little. So a rise in κ that comes from adding either may not be real.", "atoms_in_the_cell": {"Hf": 18, "La": 18, "O": 63}, "density_g_per_cm3": 7.868, "youngs_modulus_gpa": 121.972, "mean_coordination": 6.639, "mean_bond_length_angstrom": 2.304, "formation_energy_ev_per_atom": -3.786, "static_dielectric_constant": 21.979, "refractive_index": 2.081, "tauc_gap_ev": 5.482, "bulk_modulus_gpa": 109.91, "shear_modulus_gpa": 46.376, "electronic_dielectric_constant": 4.204, "hse06_gap_between_levels_at_gamma_ev": 5.213, "failures": [], "structure_from_the_learned_potential": {"cubic_cell_side_angstrom": 11.265, "positions_angstrom": {"Hf": [[0.344, 8.71, 2.015], [0.168, 2.492, 10.726], [7.812, 2.759, 10.607], [6.477, 5.441, 10.52], [0.945, 0.587, 1.909], [7.703, 9.754, 4.752], [3.119, 5.701, 5.805], [3.062, 2.196, 4.256], [9.216, 4.394, 7.885], [2.985, 9.36, 7.568], [3.779, 6.778, 9.046], [0.17, 3.073, 5.185], [3.835, 6.704, 0.981], [0.355, 10.052, 9.49], [8.015, 1.801, 5.178], [5.133, 0.395, 5.751], [1.274, 4.898, 8.298], [8.346, 8.867, 9.774]], "La": [[10.19, 6.183, 11.027], [11.187, 10.671, 5.215], [5.464, 3.576, 7.535], [9.257, 3.511, 2.323], [9.087, 10.884, 1.046], [3.19, 9.967, 0.311], [3.653, 3.142, 11.187], [5.825, 4.841, 3.378], [6.232, 7.6, 6.882], [5.882, 1.105, 2.261], [2.299, 1.491, 7.996], [7.153, 7.954, 1.746], [5.503, 11.221, 9.349], [3.557, 8.957, 4.015], [9.303, 0.75, 8.144], [9.334, 6.597, 4.456], [1.349, 5.447, 2.811], [10.82, 7.704, 7.299]], "O": [[4.602, 8.425, 1.961], [9.828, 8.183, 1.218], [8.064, 5.575, 2.885], [9.536, 10.546, 10.004], [3.184, 4.896, 1.587], [10.273, 8.177, 9.522], [9.515, 8.831, 5.291], [7.217, 9.681, 11.221], [5.833, 6.097, 1.216], [4.412, 2.83, 2.922], [1.919, 6.166, 9.595], [7.407, 1.164, 9.462], [7.888, 1.727, 1.096], [2.437, 10.64, 9.27], [6.708, 0.414, 4.346], [9.69, 2.858, 9.627], [0.178, 7.493, 3.566], [1.821, 7.43, 1.376], [1.19, 6.074, 6.583], [0.668, 10.076, 0.284], [11.164, 3.601, 7.097], [4.734, 0.453, 0.298], [2.063, 9.572, 5.758], [10.619, 5.53, 8.836], [1.282, 1.996, 3.242], [5.683, 9.647, 5.578], [2.11, 4.028, 4.816], [5.986, 3.469, 11.093], [10.801, 10.529, 2.782], [7.77, 9.974, 2.795], [8.826, 0.02, 5.796], [3.655, 7.386, 6.833], [1.283, 1.45, 5.778], [5.728, 6.109, 8.627], [4.036, 2.226, 5.998], [7.166, 7.775, 4.417], [10.7, 4.568, 3.97], [1.876, 1.518, 0.398], [10.582, 1.482, 1.057], [4.692, 8.779, 8.53], [2.083, 10.144, 2.481], [10.891, 10.241, 7.532], [1.637, 3.294, 9.558], [3.756, 7.944, 10.684], [1.436, 8.518, 8.484], [8.813, 6.013, 6.784], [3.977, 0.35, 4.038], [7.246, 2.964, 3.675], [5.139, 5.155, 5.636], [6.507, 1.478, 6.714], [3.275, 4.74, 7.697], [0.249, 0.906, 9.327], [4.328, 2.122, 9.038], [7.584, 9.215, 8.034], [8.366, 4.569, 0.235], [7.82, 7.028, 10.563], [9.918, 1.998, 4.359], [8.63, 2.931, 6.699], [4.03, 11.126, 7.331], [4.351, 5.459, 10.545], [11.223, 4.202, 0.716], [7.478, 4.229, 8.992], [3.236, 6.58, 3.982]]}}, "structure_relaxed_by_dft": {"cubic_cell_side_angstrom": 11.236, "positions_angstrom": {"Hf": [[0.336, 8.686, 2.026], [0.177, 2.489, 10.707], [7.788, 2.743, 10.583], [6.463, 5.43, 10.498], [0.917, 0.59, 1.907], [7.677, 9.73, 4.743], [3.123, 5.681, 5.775], [3.047, 2.175, 4.24], [9.199, 4.384, 7.878], [2.978, 9.331, 7.53], [3.758, 6.766, 9.013], [0.181, 3.068, 5.172], [3.798, 6.693, 0.967], [0.359, 10.023, 9.477], [8.004, 1.8, 5.167], [5.122, 0.411, 5.734], [1.277, 4.884, 8.274], [8.323, 8.832, 9.739]], "La": [[10.188, 6.174, 11.005], [11.153, 10.668, 5.184], [5.463, 3.564, 7.525], [9.231, 3.513, 2.307], [9.058, 10.846, 1.031], [3.169, 9.947, 0.329], [3.65, 3.126, 11.183], [5.791, 4.835, 3.364], [6.224, 7.551, 6.843], [5.871, 1.107, 2.251], [2.287, 1.488, 7.986], [7.142, 7.918, 1.741], [5.488, 11.166, 9.319], [3.558, 8.931, 4.009], [9.279, 0.748, 8.123], [9.307, 6.575, 4.448], [1.342, 5.41, 2.791], [10.818, 7.701, 7.259]], "O": [[4.561, 8.421, 1.94], [9.79, 8.166, 1.209], [8.052, 5.592, 2.846], [9.514, 10.511, 9.973], [3.169, 4.873, 1.566], [10.264, 8.169, 9.486], [9.484, 8.807, 5.279], [7.183, 9.655, 11.167], [5.804, 6.087, 1.211], [4.393, 2.819, 2.893], [1.907, 6.145, 9.59], [7.386, 1.148, 9.446], [7.872, 1.727, 1.107], [2.44, 10.608, 9.25], [6.695, 0.419, 4.342], [9.667, 2.853, 9.608], [0.172, 7.447, 3.556], [1.788, 7.404, 1.346], [1.195, 6.063, 6.556], [0.641, 10.071, 0.303], [11.159, 3.57, 7.099], [4.72, 0.455, 0.307], [2.017, 9.522, 5.735], [10.6, 5.527, 8.812], [1.258, 2.0, 3.242], [5.66, 9.627, 5.57], [2.111, 4.025, 4.794], [5.971, 3.462, 11.082], [10.745, 10.496, 2.781], [7.727, 9.96, 2.781], [8.799, 0.015, 5.793], [3.651, 7.377, 6.787], [1.321, 1.452, 5.755], [5.715, 6.082, 8.596], [4.044, 2.233, 5.97], [7.128, 7.758, 4.401], [10.664, 4.551, 3.971], [1.877, 1.506, 0.416], [10.543, 1.492, 1.058], [4.681, 8.746, 8.498], [2.046, 10.107, 2.502], [10.902, 10.242, 7.516], [1.643, 3.297, 9.557], [3.722, 7.937, 10.648], [1.451, 8.479, 8.475], [8.781, 6.003, 6.771], [3.96, 0.338, 4.017], [7.232, 2.978, 3.685], [5.151, 5.154, 5.626], [6.504, 1.471, 6.715], [3.264, 4.724, 7.663], [0.249, 0.913, 9.324], [4.327, 2.117, 9.016], [7.564, 9.19, 8.001], [8.359, 4.551, 0.226], [7.804, 7.003, 10.538], [9.911, 1.964, 4.375], [8.624, 2.923, 6.69], [4.003, 11.098, 7.297], [4.334, 5.458, 10.516], [11.199, 4.207, 0.745], [7.46, 4.213, 8.972], [3.277, 6.538, 3.943]]}}, "run_times": ["melt and quench on the learned potential PET-MAD-S 1.6, 6 runs (99 atoms): 11,687 to 22,250 s each on 4 vCPUs (AMD EPYC).", "r²SCAN+rVV10 relaxation in VASP, 6 runs (99 atoms): 528 to 6,086 s each on 16 vCPUs (AMD EPYC, Intel Xeon).", "r²SCAN response to a field in VASP, 4 runs (99 atoms): 1,940 to 4,527 s each on 16 vCPUs (AMD EPYC, Intel Xeon).", "r²SCAN+rVV10 force constants in VASP, 4 runs (99 atoms): 1,030 to 1,768 s each on 16 vCPUs (AMD EPYC, Intel Xeon).", "r²SCAN+rVV10 elastic constants in VASP, 6 runs (99 atoms): 1,671 to 4,473 s each on 16 vCPUs (AMD EPYC, Intel Xeon).", "HSE06 levels in VASP, 4 runs (99 atoms): 299 to 805 s each on 16 vCPUs (AMD EPYC, Intel Xeon).", "r²SCAN optical spectrum in VASP, 4 runs (99 atoms): 818 to 1,587 s each on 16 vCPUs (AMD EPYC, Intel Xeon)."]}